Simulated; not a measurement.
{"material": "amorphous SiO₂/largely crystalline HfO₂ with an oxide layer of 75% Tm and 25% In", "family": "dipole layers between amorphous silica and largely crystalline hafnia", "design": {"dopant": "Tm", "codopant": "In", "share": 25}, "added_cations_1e14_per_cm2": {"In": 1.81, "Tm": 5.44}, "method": "Learned potentials made this structure. NEP89 quenched the two films, and PET-MAD relaxed them, and then, with every mass set to 25 u, melted the middle of the stack at 5000 K, held it at 3200 K for 4.5 ps, cooled it to 1400 K in 9 ps and then to 100 K, and relaxed it. r²SCAN in our DFT code at 500 eV (PAW, Γ point, dipole correction) then relaxed it for up to 12 steps, towards 0.12 eV/Å. Atoms tagged 0 stayed where the potentials put them, and those tagged 2 moved as one body. The undoped stacks' and crystalline oxides' values were calculated beforehand in our DFT code, with the same PAW files. A threshold shift is the vacuum step of a blank, which is the same stack with a layer of HfO₂, less this stack's. The learned potential is poor for open 4f shells, so it melted Lu in place of Tm, and only the DFT relaxation tells the two apart. There Tm is trivalent, with its 4f electrons held in the core, so their levels are left out of the gap.", "check_against_measurements": "This method missed its check: for six elements, differences between mean shifts were 0.32 V off, where 0.25 was allowed and predicting no change gives 0.44. That supports a large change's direction, and not its size. The other quantities are unchecked. No measured shift was compared for In. No measured shift was compared for Tm.", "limits": "There is no silicon channel, gate metal or fixed charge, and the layer was put at the interface by hand. The potentials have no explicit long-range electrostatics. PET-MAD's energies favour large dipoles more than r²SCAN's do, so it probably exaggerates differences between layers. The slab's free faces can set its gap. The melt's height is fixed by an assumed volume for each oxide, which the added thickness mostly repeats.", "note": "This is one small glass. Its step scatters from glass to glass by 0.6 to 1.2 V, depending on the layer, so only the mean of many is a prediction. A state's shares are as our DFT code divides it among the atoms, and another division would give other shares.", "caution": "Some of these results are doubtful; see the notes after them.", "zero_of_the_shifts": "The blank only adds HfO₂ to HfO₂, which should shift nothing, yet its vacuum step lies 0.26 ± 0.05 V from that of the stack with no layer, for an unknown cause. So the zero of these shifts is unsure by about that much, and those from the blank were mostly more negative than the measured ones. This layer's mean shift is negative from the blank and positive from the stack with no layer, so the calculation doesn't show which way it moves a threshold.", "threshold_shift_of_all_cells_V": {"mean": -0.171, "standard_error": 0.075, "cells": 128, "mean_from_the_stack_with_no_layer": 0.094}, "r2SCAN": {"vacuum_step_hafnia_less_silica_eV": -2.812, "slab_gap_eV": 2.988, "highest_filled_state_shares": {"Si": 0.03, "O": 0.95, "Hf": 0.0, "Tm": 0.02, "In": 0.0}, "lowest_empty_state_shares": {"Si": 0.0, "O": 0.41, "Hf": 0.59, "Tm": 0.01, "In": 0.0}, "threshold_shift_V": 1.212, "largest_force_left_eV_per_angstrom": 0.114, "dopants": {"In": {"effective_coordination_number": 4.64, "oxygen_bond_angstrom": 2.118, "share_of_its_oxygens_on_Si": 0.86, "share_of_its_oxygens_on_Hf": 0.14}, "Tm": {"effective_coordination_number": 5.26, "oxygen_bond_angstrom": 2.216, "share_of_its_oxygens_on_Si": 0.58, "share_of_its_oxygens_on_Hf": 0.5}}, "Si_O_Si_bridges": 38, "oxygens_on_one_Si": 20, "O_O_bonds": 0}, "structure_from_the_learned_potentials": {"cell_angstrom": [10.5, 10.5, 29.0], "elements": "Si Si Si Si O Si O O O O O O O O Si O Si O O O O Si Si O Si O Si Si O Si O Si O O Si O O Si Si O Si O O O Si O Si O O O O O O O O Si O O O Si O O O O O O Si O O O Si O O O O Hf Hf Hf O O Hf O Hf O Hf O O Hf O O Hf Hf O O Hf Hf O O Hf Hf O O O O Hf O O Hf O Hf O O Hf O O O O O O O Hf O O O O Hf Hf O O O O O Hf Hf O O O O O O O O Hf Hf O O Tm O Tm In O O Tm Tm O In Tm O O Tm O O O O", "tags": "10110101010010101001100110010000001010010001110011011111001011010101111012222222211112211112212111111122111221212121221211121121221112221212222211111111111111111111", "positions_angstrom": [[2.938, 7.666, 11.327], [0.029, 0.477, 6.262], [2.528, 1.03, 12.754], [1.429, 0.942, 9.923], [0.359, 4.674, 5.623], [6.601, 0.67, 13.354], [9.82, 3.483, 7.645], [7.214, 1.384, 11.97], [0.684, 6.24, 7.832], [5.32, 0.008, 9.804], [0.181, 1.954, 5.61], [3.672, 9.9, 7.914], [10.227, 7.42, 10.145], [10.15, 7.222, 5.634], [4.611, 3.844, 9.578], [7.643, 7.976, 5.712], [10.35, 6.08, 9.209], [6.54, 6.491, 7.51], [8.519, 3.264, 5.342], [1.506, 8.046, 12.081], [9.861, 9.126, 12.404], [5.299, 6.483, 8.522], [2.772, 0.63, 7.313], [3.44, 2.246, 13.366], [6.396, 5.354, 14.121], [7.267, 3.893, 7.564], [9.726, 9.904, 8.783], [4.59, 2.824, 14.386], [4.418, 3.445, 8.013], [9.18, 8.419, 6.138], [9.658, 9.838, 5.463], [4.358, 3.107, 6.443], [4.987, 6.878, 5.431], [2.139, 1.494, 8.541], [1.981, 4.811, 10.838], [1.559, 10.446, 6.47], [2.585, 6.288, 10.559], [0.732, 6.16, 6.202], [6.57, 6.749, 5.922], [5.29, 7.99, 9.08], [3.713, 6.039, 6.094], [9.44, 8.628, 7.757], [3.912, 6.239, 7.698], [8.201, 3.052, 9.783], [4.395, 9.336, 9.27], [5.189, 4.277, 13.916], [8.556, 4.02, 8.519], [9.779, 0.637, 7.707], [9.215, 3.203, 12.525], [10.435, 5.74, 15.17], [2.232, 6.563, 5.701], [0.244, 1.817, 10.504], [5.355, 5.317, 9.641], [5.773, 6.801, 14.509], [9.972, 6.387, 12.524], [10.405, 7.737, 11.744], [7.074, 5.351, 5.271], [8.817, 5.601, 8.842], [0.933, 1.029, 13.18], [9.993, 3.36, 6.034], [0.562, 4.858, 10.021], [2.573, 0.883, 11.128], [3.708, 4.437, 5.746], [0.7, 9.969, 9.524], [3.584, 1.677, 6.354], [1.571, 4.447, 12.372], [7.146, 3.866, 5.94], [3.143, 3.828, 10.275], [3.216, 8.853, 10.27], [8.594, 10.352, 9.881], [8.573, 10.342, 15.446], [5.812, 2.971, 5.709], [4.251, 2.688, 19.126], [0.718, 6.696, 23.676], [7.722, 6.696, 23.669], [4.221, 0.077, 22.198], [5.97, 2.742, 23.299], [7.721, 0.079, 22.2], [5.971, 4.212, 21.906], [9.473, 6.74, 21.713], [9.47, 2.741, 23.305], [7.405, 5.158, 15.499], [2.429, 6.484, 19.621], [10.201, 10.432, 15.406], [4.445, 9.389, 18.174], [5.972, 6.74, 21.713], [9.471, 4.212, 21.915], [1.258, 6.796, 16.247], [4.159, 5.387, 20.054], [4.283, 0.237, 20.084], [7.794, 9.924, 18.081], [7.721, 5.327, 22.196], [7.717, 3.889, 23.726], [0.818, 0.476, 20.122], [0.721, 5.329, 22.201], [9.148, 4.603, 16.412], [4.007, 7.83, 19.34], [0.7, 5.416, 20.091], [10.354, 4.602, 13.316], [2.565, 1.369, 19.459], [10.1, 3.313, 15.212], [7.979, 8.935, 16.133], [2.467, 1.492, 21.716], [2.47, 9.465, 21.915], [9.135, 2.002, 19.588], [9.693, 0.514, 18.258], [2.539, 10.202, 18.209], [0.719, 0.079, 22.202], [5.972, 1.489, 21.716], [5.813, 6.586, 19.518], [2.467, 6.743, 21.718], [9.13, 8.569, 18.941], [4.221, 5.328, 22.197], [2.438, 5.814, 17.64], [4.222, 6.694, 23.672], [7.724, 5.915, 19.978], [9.47, 9.464, 21.91], [4.222, 3.887, 23.724], [0.973, 7.896, 19.735], [5.972, 9.461, 21.909], [5.879, 1.647, 19.643], [9.472, 3.172, 17.888], [7.423, 2.904, 19.593], [0.72, 1.446, 23.676], [7.75, 0.399, 19.985], [9.586, 6.68, 19.547], [2.47, 2.741, 23.302], [6.445, 8.28, 18.49], [7.719, 9.138, 23.726], [0.718, 9.139, 23.727], [1.715, 2.362, 17.996], [2.209, 7.742, 14.858], [0.543, 9.468, 18.64], [2.469, 7.991, 23.303], [4.221, 9.136, 23.726], [0.721, 3.889, 23.729], [5.908, 0.346, 18.082], [7.721, 1.446, 23.675], [0.671, 8.474, 16.959], [4.22, 1.445, 23.671], [2.471, 4.214, 21.913], [9.47, 1.492, 21.719], [5.971, 7.99, 23.299], [9.47, 7.99, 23.299], [5.894, 1.84, 14.242], [7.306, 5.252, 12.811], [9.581, 1.026, 11.998], [8.039, 0.878, 16.553], [4.336, 8.52, 14.09], [6.92, 1.142, 9.857], [5.642, 2.896, 10.406], [4.067, 3.074, 15.889], [0.992, 9.378, 13.944], [6.48, 7.27, 16.417], [9.748, 6.038, 17.66], [7.318, 3.625, 11.63], [0.118, 1.817, 16.62], [4.077, 7.448, 12.378], [5.753, 9.858, 13.305], [3.955, 4.175, 17.62], [4.752, 8.597, 16.396], [8.103, 0.295, 13.966], [5.597, 5.692, 17.743], [2.947, 10.152, 13.548]]}, "structure_after_r2SCAN": {"cell_angstrom": [10.5, 10.5, 29.0], "elements": "Si Si Si Si O Si O O O O O O O O Si O Si O O O O Si Si O Si O Si Si O Si O Si O O Si O O Si Si O Si O O O Si O Si O O O O O O O O Si O O O Si O O O O O O Si O O O Si O O O O Hf Hf Hf O O Hf O Hf O Hf O O Hf O O Hf Hf O O Hf Hf O O Hf Hf O O O O Hf O O Hf O Hf O O Hf O O O O O O O Hf O O O O Hf Hf O O O O O Hf Hf O O O O O O O O Hf Hf O O Tm O Tm In O O Tm Tm O In Tm O O Tm O O O O", "tags": "10110101010010101001100110010000001010010001110011011111001011010101111012222222211112211112212111111122111221212121221211121121221112221212222211111111111111111111", "positions_angstrom": [[2.911, 7.648, 11.269], [0.029, 0.477, 6.262], [2.533, 1.042, 12.72], [1.435, 0.962, 9.915], [0.359, 4.674, 5.623], [6.609, 0.656, 13.276], [9.82, 3.483, 7.645], [7.201, 1.392, 11.913], [0.684, 6.24, 7.832], [5.308, 0.001, 9.826], [0.181, 1.954, 5.61], [3.672, 9.9, 7.914], [10.218, 7.437, 10.107], [10.15, 7.222, 5.634], [4.601, 3.85, 9.567], [7.643, 7.976, 5.712], [10.344, 6.082, 9.197], [6.54, 6.491, 7.51], [8.519, 3.264, 5.342], [1.491, 8.039, 12.045], [9.859, 9.14, 12.37], [5.299, 6.483, 8.522], [2.772, 0.63, 7.313], [3.43, 2.264, 13.347], [6.412, 5.357, 14.03], [7.267, 3.893, 7.564], [9.726, 9.904, 8.783], [4.622, 2.812, 14.324], [4.418, 3.445, 8.013], [9.18, 8.419, 6.138], [9.658, 9.838, 5.463], [4.358, 3.107, 6.443], [4.987, 6.878, 5.431], [2.139, 1.494, 8.541], [1.97, 4.807, 10.803], [1.559, 10.446, 6.47], [2.548, 6.285, 10.492], [0.732, 6.16, 6.202], [6.57, 6.749, 5.922], [5.284, 7.987, 9.087], [3.713, 6.039, 6.094], [9.44, 8.628, 7.757], [3.912, 6.239, 7.698], [8.199, 3.026, 9.761], [4.39, 9.331, 9.266], [5.238, 4.246, 13.832], [8.556, 4.02, 8.519], [9.779, 0.637, 7.707], [9.193, 3.215, 12.467], [10.454, 5.745, 15.094], [2.232, 6.563, 5.701], [0.275, 1.871, 10.486], [5.353, 5.316, 9.642], [5.769, 6.788, 14.431], [9.948, 6.41, 12.484], [10.386, 7.753, 11.699], [7.074, 5.351, 5.271], [8.817, 5.601, 8.842], [0.942, 1.03, 13.146], [9.993, 3.36, 6.034], [0.53, 4.857, 10.028], [2.589, 0.89, 11.104], [3.708, 4.437, 5.746], [0.683, 9.991, 9.557], [3.584, 1.677, 6.354], [1.577, 4.459, 12.35], [7.146, 3.866, 5.94], [3.13, 3.823, 10.257], [3.187, 8.853, 10.238], [8.592, 10.367, 9.875], [8.598, 10.369, 15.353], [5.812, 2.971, 5.709], [4.321, 2.74, 19.043], [0.777, 6.766, 23.557], [7.78, 6.766, 23.55], [4.28, 0.147, 22.079], [6.029, 2.812, 23.18], [7.779, 0.149, 22.081], [6.029, 4.282, 21.787], [9.532, 6.811, 21.594], [9.528, 2.812, 23.186], [7.42, 5.173, 15.411], [2.483, 6.563, 19.501], [10.219, 10.461, 15.336], [4.505, 9.439, 18.045], [6.031, 6.81, 21.594], [9.53, 4.283, 21.795], [1.287, 6.803, 16.141], [4.199, 5.452, 19.943], [4.342, 0.292, 19.974], [7.845, 9.962, 17.978], [7.78, 5.397, 22.076], [7.775, 3.96, 23.607], [0.87, 0.552, 19.998], [0.78, 5.399, 22.082], [9.168, 4.621, 16.318], [4.064, 7.894, 19.233], [0.761, 5.481, 19.975], [10.336, 4.612, 13.223], [2.631, 1.427, 19.331], [10.109, 3.338, 15.111], [8.027, 8.957, 16.039], [2.526, 1.563, 21.597], [2.528, 9.535, 21.796], [9.219, 2.026, 19.46], [9.762, 0.556, 18.12], [2.598, 10.267, 18.081], [0.777, 0.15, 22.082], [6.031, 1.56, 21.596], [5.861, 6.645, 19.402], [2.526, 6.814, 21.598], [9.196, 8.624, 18.832], [4.279, 5.398, 22.078], [2.483, 5.874, 17.54], [4.281, 6.764, 23.552], [7.779, 5.984, 19.877], [9.528, 9.534, 21.79], [4.28, 3.957, 23.605], [1.031, 7.972, 19.638], [6.03, 9.532, 21.79], [5.949, 1.696, 19.525], [9.549, 3.192, 17.767], [7.503, 2.935, 19.482], [0.779, 1.517, 23.557], [7.813, 0.44, 19.87], [9.64, 6.74, 19.432], [2.529, 2.811, 23.182], [6.498, 8.326, 18.385], [7.778, 9.208, 23.607], [0.776, 9.209, 23.608], [1.803, 2.446, 17.887], [2.25, 7.721, 14.773], [0.605, 9.514, 18.506], [2.528, 8.062, 23.184], [4.28, 9.206, 23.606], [0.78, 3.96, 23.61], [5.962, 0.385, 17.977], [7.78, 1.517, 23.556], [0.731, 8.498, 16.843], [4.278, 1.515, 23.551], [2.529, 4.284, 21.793], [9.529, 1.563, 21.6], [6.03, 8.06, 23.18], [9.528, 8.061, 23.18], [5.893, 1.794, 14.197], [7.323, 5.284, 12.725], [9.564, 1.028, 11.912], [8.061, 0.907, 16.459], [4.356, 8.515, 14.002], [6.9, 1.146, 9.801], [5.625, 2.896, 10.395], [4.135, 3.082, 15.835], [1.011, 9.375, 13.881], [6.546, 7.287, 16.306], [9.751, 6.078, 17.562], [7.294, 3.63, 11.574], [0.202, 1.85, 16.477], [4.055, 7.413, 12.312], [5.801, 9.823, 13.205], [3.982, 4.226, 17.541], [4.804, 8.622, 16.297], [8.119, 0.311, 13.884], [5.646, 5.732, 17.655], [2.97, 10.168, 13.51]]}, "notes_on_the_results": {"known_limit": "Where our DFT code holds a lanthanide's 4f shell in the core, it uses pslibrary's PAW files with an added f projector. That projector was set by agreement with VASP, so a repeat in VASP isn't wholly independent. "}, "run_times": ["melt and quench of 2 cells with the learned potential PET-MAD, 64 runs (164 atoms): 2,062 to 6,628 s each on 4 vCPUs (AMD EPYC, Intel Xeon).", "r²SCAN relaxation in our DFT code, 128 runs (164 atoms): 166 to 1,168 s each on 16 vCPUs (AMD EPYC, Intel Xeon).", "HSE06 single point in our DFT code, 4 runs (164 atoms): 522 to 1,091 s each on 16 vCPUs (AMD EPYC, Intel Xeon)."]}